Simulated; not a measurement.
{"formula": "Y5Mo2O12", "space_group": "C2", "property": "barrier to an ion's migration", "of": {"ion": "Y", "charge": 3, "mechanism": "vacancy", "path": "the easiest that leads in all three directions"}, "method": {"name": "r²SCAN+U (U = 2.7 eV on Mo) in a supercell, on paths from nudged elastic bands in the learned potential PET-OMat", "program": "The DFT code, with UPET 0.3.1 and ASE 3.30 for the paths", "known_error": ""}, "notes": ["Those differ slightly, which adds to the error of any difference between the runs, and can by itself fail a check.", "The barrier is the least energy, above the lowest form of one isolated vacancy, at which the hops that were found join into one network in three directions. The energy to make the vacancy, its binding to other defects, and zero-point motion are left out.", "The supercell has 76 atoms and repeats every 9.4 Å, with the crystal's lattice held. The vacancy is made by removing Y³⁺, against a uniform background charge, so no polaron goes with it. A real vacancy may take a lower charge than that.", "The potential's own figures and the size corrections come from structures that the learned potential PET-OMat relaxed and DFT didn't. The potential was trained on PBE, and has no notion of charge.", "Each energy has its own size correction, for the strain between the defect and its periodic copies, which the potential finds in a cell of 304 atoms. By a sum over point charges, the charge's interaction with its copies makes the barrier too high by about 1.7 eV divided by the static permittivity, which wasn't calculated.", "The limiting hop is that of DFT's path, and needn't be the one that sets the potential's own barrier.", "An element's sites are numbered in the order in which the structure lists them.", "The search follows a limited number of forms and hops, and can miss a lower path.", "Fixed settings of the search for hops, unless a run says otherwise: BFGS relaxes the defect's forms to 0.015 eV/Å or for 150 steps, whichever comes first. Each hop is first relaxed halfway along, in up to 5 of the roomiest ways past the atoms in between. Only hops that may bear on a barrier, and a few more, get a band, by one of those ways. Another way gets one only if its middle lies below that band's top, so a lower way can be missed. A band starts with 5 to 9 images between its ends, and has springs of 1 eV/Å² and the improved tangent. FIRE moves it to 0.3 eV/Å or for 25 steps, and then, with its top image climbing and looser limits for the others, to 0.04 eV/Å or for 80 steps. A band that passes a resting place is split there. A top image that hasn't settled is then moved on its own, by BFGS. A hop is given up if its ends relax to other places, if over 0.12 eV/Å is left on its top image, or if an atom jumps over 2.2 Å between images. In a larger cell BFGS relaxes each form and saddle to 0.01 eV/Å or for 110 steps, with a saddle kept from moving along its unstable mode, or along its band if none is found. It counts as lost there if its fastest atom's distance to one of its 4 nearest neighbours changes by over 0.3 Å. Any band still running 120 minutes into the search is stopped, and so is any relaxation at 180 minutes.", "Fixed settings of the denser bands in PET-OMat: up to 12 hops that still have no saddle, and may decide the easiest path or the barrier that was asked for, get such bands from two starts, and keep the lower. Those have 7 to 35 images between their ends, whatever number the run has set, and springs of 5 eV/Å². FIRE moves them whole for up to 250 steps, and only then do their top images climb, by BFGS. They are given up 220 minutes into the search, and in this potential the search's other two limits on time are 180 minutes longer than usual.", "Fixed settings of DFT's correction of a hop: it takes up to 10 quasi-Newton steps, which start from the potential's force constants and move no atom over 0.2 Å. They end once the next is predicted to change the energy by under 0.02 eV, or 0.06 after the last that is allowed, and that change is added. A saddle whose first forces reach 0.15 eV/Å (rms) is also tested by a step off it, if any step is left.", "The remaining notes are on the crystal's structure and ground state.", "The gap in r²SCAN+U may be too narrow, but a U on Mo or W can also open a gap in a crystal that is really a metal.", "r²SCAN+U can choose the wrong magnetic order, or give one to a crystal that really has none.", "With a U, an order of the d orbitals can distort a crystal far more than it really does."], "caution": "Some of these results are doubtful; see the notes after them.", "values": {"barrier_in_all_three_directions_eV": 3.42, "hops_calculated_in_DFT": [{"between": "Y2 and Y2", "length_Å": 3.89, "saddle_above_the_lowest_form_eV": 3.27}, {"between": "Y2 and Y3", "length_Å": 3.7, "saddle_above_the_lowest_form_eV": 3.42}, {"between": "Y2 and Y3", "length_Å": 3.99, "direction": "along c", "saddle_above_the_lowest_form_eV": 3.43}, {"between": "Y2 and Y3", "length_Å": 3.66, "saddle_above_the_lowest_form_eV": 3.43}, {"between": "Y3 and Y1", "length_Å": 3.56, "direction": "along [201]", "saddle_above_the_lowest_form_eV": 3.63}, {"between": "Y3 and Y3", "length_Å": 3.56, "saddle_above_the_lowest_form_eV": 3.73}], "neighbours_of_the_moving_ion": {"at_the_limiting_saddle": "4 O at 2.04 to 2.37 Å", "nearest_other_atom_there": "O at 2.79 Å", "nearest_O_there_had_they_not_moved": "1.61 to 2.49 Å", "nearest_O_when_it_is_on_its_lattice_site": "7 at 2.27 to 2.46 Å"}, "size_correction_in_the_barrier_eV": 0.1, "by_the_learned_potential_alone": {"barrier_in_all_three_directions_eV": 3.31, "energies_along_the_limiting_hop_without_size_correction_eV": [0.0, 0.6, 2.04, 2.7, 2.86, 3.19, 2.43, 1.17, 0.65], "limiting_hop_bows_by_Å": 1.1}}, "structure": {"cell": {"a": 12.268, "b": 5.753, "c": 7.484, "beta": 107.96}, "sites": [["Y", "2a", 0, 0, 0], ["Y", "4c", 0.1864, 0.5042, 0.3231], ["Y", "4c", 0.1949, 0.4998, 0.861], ["Mo", "2b", 0, 0.2381, 0.5], ["Mo", "2b", 0, 0.7938, 0.5], ["O", "4c", 0.0003, 0.0137, 0.2972], ["O", "4c", 0.0004, 0.5124, 0.6831], ["O", "4c", 0.1535, 0.7502, 0.0728], ["O", "4c", 0.1562, 0.2539, 0.0774], ["O", "4c", 0.1589, 0.7503, 0.5816], ["O", "4c", 0.1684, 0.2654, 0.5835]], "relaxed_in": "r²SCAN+U (U = 2.7 eV on Mo)", "starting_structure": "a measured one from the Crystallography Open Database"}, "ground_state": {"method": "r²SCAN+U", "program": "dft", "energy_above_hull_meV_per_atom": 0, "magnetic_order": "ferromagnetic"}, "notes_on_the_results": {"notes": ["As the potential relaxes it, without DFT, the vacancy is lowest at Y2. It is 0.71 eV higher at Y3 and 1.29 eV higher at Y1.", "The path also needs 2 other kinds of hop, with lower saddles, which this calculation left to the potential.", "The supercell's net moment is 4.0 μB with the vacancy at rest, and 4.0 at the saddle. Each was started from one pattern of spins, and other states of the spins or orbitals, which weren't searched, could shift the barrier.", "On the potential's vacancy and saddle, r²SCAN+U found forces of 1.14 eV/Å (rms). Relaxing them in r²SCAN+U moved atoms by up to 0.18 Å. That took 7 steps for the vacancy and 4 steps for the saddle.", "Of 15 candidate hops, the potential has a finished band for 14. The search dropped 1 of the 15 beforehand, for lying over about 5 eV halfway or for sliding to another resting place. With no correction for the cell's size, it has the limiting hop's top at 3.19 eV. The lowest hops that this calculation left to the potential are one from Y2 to Y3, of 3.49 Å along c, with its top at 2.14 eV; one from Y2 to Y2, of 5.54 Å in the ac plane, at 2.63 eV; one from Y2 to Y1, of 4.01 Å, at 3.22 eV.", "The easiest path, which crosses the crystal along b, takes 2.99 eV, by a calculation that rests partly on structures which only the potential relaxed.", "The potential's own barrier is rough, as any over 3 eV is, since a potential learns few cells that are so squeezed. To the potential this lattice is squeezed, with a mean pressure of 3.6 GPa, which can shift its own values. PET-OMat learned the oxides and fluorides of Mo with a Hubbard U. PET-OMat takes no spins as input, and learned mostly from parallel ones.", "In the supercell the potential has 3.22 eV for the saddle that limits its own easiest path, and on the same structures, with no atom moved, a second potential, MACE-MPA-0, has 2.97 eV.", "The remaining notes are on the crystal's structure and ground state.", "The crystal's relaxation began in space group C2/m with 19 atoms in the primitive cell, and didn't keep that symmetry."]}, "run_times": {"this_property": ["The learned potential PET-OMat, relaxations and nudged elastic bands for a vacancy's hops, then single points of the smaller cell in MACE-MPA-0 (75 atoms, at least 14 paths, minima and saddles relaxed again with 303 atoms): 26 min on 16 vCPUs (Intel Xeon).", "The learned potential PET-OMat, finite-difference Hessian to precondition DFT's steps, 7 runs (75 atoms): 32 to 58 s each on 4 vCPUs, summing to 5.4 min.", "r²SCAN+U single point, 30 runs (75 atoms, 1 k-point, spin-polarised, charged cell): 48 s to 3.1 min each on 4 vCPUs (AMD EPYC), summing to 38 min.", "r²SCAN+U single point (75 atoms, 1 k-point, spin-polarised, charged cell): 5.0 min on 4 vCPUs (AMD EPYC).", "r²SCAN+U single point (75 atoms, 1 k-point, spin-polarised, charged cell): 6.1 min on 16 vCPUs (AMD EPYC).", "r²SCAN+U single point, 18 runs (75 atoms, 1 k-point, spin-polarised, charged cell): 55 s to 2.1 min each on 4 vCPUs (AMD EPYC), summing to 21 min.", "r²SCAN+U single point, with its SCF unconverged (75 atoms, 1 k-point, spin-polarised, charged cell): 9.1 min on 4 vCPUs (AMD EPYC).", "Together these used 14 vCPU-hours."]}}